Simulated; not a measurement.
{"formula": "C11H9Cl2N3O", "space_group": "P-1", "property": "refractive index and optical absorption", "method": {"name": "r²SCAN+rVV10 by independent particles, moved to HSE06's gap, without excitons, local fields, phonons or spin–orbit coupling", "program": "dft", "known_error": "In our tests on three crystals of molecules or rare-gas atoms the refractive index was 6 to 9% too high, partly because their relaxed cells are denser than the measured ones."}, "notes": ["Local fields, which are strong in a molecule or a molecular ion, would lower the index most along its bonds, and can halve the birefringence, though they hardly changed a carbonate's.", "The onsets rest on HSE06's gap, which is too narrow in such crystals, and leave out excitons, which lower a real edge and so take back much of that error, or reverse it. In our two tests, that gap lay 0.3 and 0.4 eV above the measured edge of absorption.", "Coordinates of k are in the reciprocal axes of the conventional cell.", "The remaining notes are on the crystal's structure and ground state.", "In a crystal of molecules, the gap in r²SCAN+rVV10 was typically 35 to 45% narrower than by G₀W₀ in our tests."], "values": {"refractive_index_at_long_wavelengths": 1.77, "electronic_permittivity": 3.12, "refractive_index_at_589_nm": 1.81, "refractive_index_at_589_nm_by_polarisation": {"at 25° from a": 1.71, "at 21° from c": 1.83, "nearly perpendicular to the ac plane": 1.88}, "birefringence_at_long_wavelengths": 0.151, "birefringence_at_589_nm": 0.167, "abbe_number": 24, "onset_of_direct_absorption_at_1_per_μm_eV": 4.51, "onset_above_band_gap_eV": 0.1, "onset_of_direct_absorption_at_10_per_μm_eV": 4.71, "direct_absorption_at_589_nm_per_μm": 0, "efficiency_of_an_ideal_solar_cell_0.5_μm_thick_by_direct_absorption_percent": 0.0}, "structure": {"cell": {"a": 6.926, "b": 8.815, "c": 9.681, "alpha": 73.8, "beta": 86.22, "gamma": 84.65}, "sites": [["C", "2i", 0.0436, 0.2062, 0.1138], ["C", "2i", 0.1152, 0.8419, 0.9342], ["C", "2i", 0.1251, 0.3194, 0.9941], ["C", "2i", 0.1905, 0.6673, 0.4482], ["C", "2i", 0.2032, 0.5459, 0.5752], ["C", "2i", 0.2464, 0.6349, 0.3183], ["C", "2i", 0.2566, 0.9562, 0.8581], ["C", "2i", 0.2551, 0.7631, 0.1781], ["C", "2i", 0.2752, 0.3961, 0.5686], ["C", "2i", 0.3033, 0.4021, 0.9892], ["C", "2i", 0.3277, 0.3766, 0.433], ["H", "2i", 0.0968, 0.1653, 0.2212], ["H", "2i", 0.1536, 0.5663, 0.6774], ["H", "2i", 0.2236, 0.9985, 0.7446], ["H", "2i", 0.2528, 0.0569, 0.9034], ["H", "2i", 0.2875, 0.2982, 0.6652], ["H", "2i", 0.3108, 0.5031, 0.894], ["H", "2i", 0.3095, 0.4418, 0.0859], ["H", "2i", 0.4057, 0.9035, 0.8669], ["H", "2i", 0.4317, 0.3209, 0.9855], ["O", "2i", 0.3752, 0.8598, 0.1547], ["N", "2i", 0.0235, 0.3426, 0.8786], ["N", "2i", 0.1244, 0.7567, 0.0782], ["N", "2i", 0.3135, 0.4903, 0.3117], ["Cl", "2i", 0.0979, 0.8549, 0.4505], ["Cl", "2i", 0.4166, 0.1908, 0.4177]], "relaxed_in": "r²SCAN+rVV10", "starting_structure": "a measured one from the Crystallography Open Database"}, "ground_state": {"method": "r²SCAN+rVV10", "program": "dft", "energy_above_hull_meV_per_atom": 343, "magnetic_order": "none"}, "notes_on_the_results": {"notes": ["Every transition is moved up by 0.93 eV, which makes the least direct gap 4.44 eV, as in HSE06. The band gap in HSE06 is 4.41 eV, and without phonons nothing is absorbed between the two.", "The transition across r²SCAN+rVV10's least direct gap, at a point near k = (0.47, 0.08, 0.21), is forbidden or nearly so: its Kane energy 2|p|²/m is under 0.01 eV. The first transition at that point whose mean Kane energy is 1 eV or more lies 1.34 eV higher.", "Some polarisation reaches 1 per μm at 4.48 eV, and at 4.68 eV all of them do, a spread of 0.20 eV. The first polarisation lies at 44° from a and the last at 40° from b, 74° apart.", "Up to 11 eV, the mean ε₂, smoothed by 0.1 eV, has peaks of 4.3 at 5.1 eV, 3.2 at 5.6 eV, 2.0 at 6.7 eV and 1.8 at 8.1 eV.", "The remaining notes are on the crystal's structure and ground state.", "Its volume ends 6% smaller than in the measured structure from which it began. The calculation leaves out thermal and zero-point expansion."]}, "run_times": {"this_property": ["HSE06 single point with band energies (52 atoms, 12 k-points, bands at 7 k-points): 27 s on 16 vCPUs (AMD EPYC).", "r²SCAN+rVV10 single point with independent-particle optics (52 atoms, 36 k-points, 220 bands, k·p interpolation between the k-points): 26 s on 16 vCPUs (AMD EPYC).", "r²SCAN+rVV10 single point with independent-particle optics (52 atoms, 36 k-points, 1 k-point for the optics, 81 empty bands): 38 s on 16 vCPUs (AMD EPYC).", "Together these used 24 vCPU-minutes."]}}